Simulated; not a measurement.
{"formula": "MnRuAl12", "space_group": "Amm2", "property": "electric field gradients and quadrupole couplings", "method": {"name": "r²SCAN", "program": "dft", "known_error": "In our tests on 74 crystals, none a known magnet or with a U, 83 quadrupole couplings lay typically 10% from the measured ones, but small ones can be far off, and in four salts with nearly degenerate d orbitals Fe's Mössbauer splittings were mostly 1.6 to 3 times too large."}, "notes": ["The gradients are for atoms at rest. Vzz is the tensor's principal value of largest size. A coupling is the size of eQVzz/h, for the isotope's tabulated quadrupole moment Q (Stone, IAEA, INDC(NDS)-0833, 2021). A site's number counts its element's sites in the structure's order.", "The gradients are those of the magnetic state, whose order, uneven filling of the orbitals or slight distortion can give a site a gradient or an asymmetry that the structure's symmetry forbids. Where it makes a site's atoms differ, the largest is given. An NQR line leaves out the hyperfine field of that order, which would split it.", "The remaining notes are on the crystal's structure and ground state.", "r²SCAN can give a metal moments that are too large, or that the real one lacks, and can choose the wrong order."], "caution": "Some of these results are doubtful; see the notes after them.", "structure": {"cell": {"a": 8.844, "b": 7.482, "c": 6.467}, "sites": [["Mn", "2a", 0, 0, 0], ["Ru", "2b", 0.5, 0, 0.0763], ["Al", "4c", 0.1485, 0, 0.6827], ["Al", "4c", 0.3468, 0, 0.398], ["Al", "4d", 0, 0.1822, 0.3271], ["Al", "4e", 0.5, 0.1816, 0.7414], ["Al", "8f", 0.2461, 0.1771, 0.0366]], "relaxed_in": "r²SCAN", "starting_structure": "a guess, made by putting other elements into another crystal's structure, and relaxing or resizing it with learned potentials"}, "values": {"sites": {"Mn": {"Vzz_1e21_V_per_m2": 1.12, "asymmetry": 0.35, "isotope": "55Mn", "quadrupole_coupling_size_MHz": 8.92, "highest_NQR_line_MHz": 2.62}, "Ru": {"Vzz_1e21_V_per_m2": 2.14, "asymmetry": 0.06, "isotope": "101Ru", "quadrupole_coupling_size_MHz": 23.8, "highest_NQR_line_MHz": 7.13}, "Al1": {"Vzz_1e21_V_per_m2": -2.85, "asymmetry": 0.27, "Vzz_axis": "towards a neighbouring Mn", "isotope": "27Al", "quadrupole_coupling_size_MHz": 10.1, "highest_NQR_line_MHz": 2.99}, "Al2": {"Vzz_1e21_V_per_m2": -3.01, "asymmetry": 0.49, "Vzz_axis": "along its bonds to Al and Ru", "isotope": "27Al", "quadrupole_coupling_size_MHz": 10.7, "highest_NQR_line_MHz": 3.07}, "Al3": {"Vzz_1e21_V_per_m2": -3.77, "asymmetry": 0.23, "Vzz_axis": "at 15° to its shortest bond (to Mn)", "isotope": "27Al", "quadrupole_coupling_size_MHz": 13.4, "highest_NQR_line_MHz": 3.97}, "Al4": {"Vzz_1e21_V_per_m2": -3.78, "asymmetry": 0.32, "Vzz_axis": "at 16° to its shortest bond (to Ru)", "isotope": "27Al", "quadrupole_coupling_size_MHz": 13.4, "highest_NQR_line_MHz": 3.94}, "Al5": {"Vzz_1e21_V_per_m2": 2.6, "asymmetry": 0.58, "Vzz_axis": "along c", "isotope": "27Al", "quadrupole_coupling_size_MHz": 9.22, "highest_NQR_line_MHz": 2.61}}}, "ground_state": {"method": "r²SCAN", "program": "dft", "energy_above_hull_meV_per_atom": 7, "magnetic_order": "antiferromagnetic"}, "notes_on_the_results": {"notes": ["By Löwdin's projections, Al2's p orbital along the axis of Vzz holds 0.77 electrons, and the two across it 0.66 each on average; Al3's p orbital along the axis of Vzz holds 0.82 electrons, and the two across it 0.62 each on average; Al4's p orbital along the axis of Vzz holds 0.79 electrons, and the two across it 0.61 each on average. These counts move charge from anions to cations, so they compare only between sites with like neighbours, and to about 0.03 electron. In our tests such counts followed large changes of a gradient, but not always those of about 10%.", "At Mn and Ru, a coarser mesh of k-points may change the gradient by up to a quarter, or by 0.04 × 10²¹ V/m² where it is small."]}, "run_times": {"this_property": ["r²SCAN single point with electric field gradients, 6 runs (28 atoms, spin-polarised): from 1.7 min (144 k-points) to 5.5 min (256 k-points) on 16 vCPUs (AMD EPYC), summing to 21 min.", "r²SCAN single point, 2 runs (28 atoms, 224 k-points, spin-polarised): 2.6 to 4.6 min each on 16 vCPUs (AMD EPYC).", "Together these used 7.6 vCPU-hours."]}}